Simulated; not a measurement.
{"series": "On chlorides, heavier halides and chlorinated surfaces, a metal atom takes 1 OH in exchange for the surface's halide", "what_changes": "the surface", "about": "These values are gathered from the members' own records, and the series may have further members that aren't given here. A pair of members is compared in the methods that have both. The methods disagree on it if two put it in opposite orders, each by more than any stated margin, and it's otherwise too close to tell if one is within that margin. Signs are counted likewise. A percentage is null where the mean size is within the margin. Agreement between methods doesn't show that they're right.", "quantities": [{"quantity": "the energy to take up the last ligand from its acid, in eV"}, {"quantity": "the energy for the atom to leave with its ligands, in eV"}, {"quantity": "the energy of the whole removal from this site, in eV"}, {"quantity": "the energy of the whole removal from the bulk crystal, in eV", "methods_and_checks": ["A model of a step in thermal atomic layer etching. Materials and reagents are varied systematically, so this pair needn't be a known or workable etch. Each value is the energy of its equation's right side less the left, so a large positive one is a very unfavourable step. What isn't in square brackets is a gas. Each gas is the one written molecule, though some would condense or form dimers, as those of Al and Ga do strongly. Plane-wave PAW DFT, with no zero-point terms. Learned potentials proposed the structures, r²SCAN+rVV10 converged them, and any other method is a single point on those. RPBE has no dispersion term, so can put a state that dispersion binds, as it does a large adsorbed molecule, far too high. This sort missed our check against the temperatures at which chlorosilanes and TiCl₄ begin to etch fluoride powders, which tests only an order. Over 17 cases, the energy of an atom's whole removal from one flat face in r²SCAN+rVV10 put 28 of 38 like pairs (74%) in the measured order, where the mark was 75% and chance gives 50%. Those cases rest on seven slabs, and no other ligand or sort of surface was tested. With two or more ligands on the atom, one search alone can miss a far lower form. "], "members": [{"member": "CoCl₂(10-14)", "note": "[Co's share of the crystal] + H₂O → CoCl(OH) + HCl. It doesn't depend on the face.", "r²SCAN+rVV10": 3.1, "HSE06-D3(BJ)": 3.23, "rev-vdW-DF2": 2.62, "RPBE": 1.54, "ωB97M-V": 3.21}, {"member": "CuCl(110)", "note": "[Cu's share of the crystal] + H₂O → Cu(OH) + HCl. It doesn't depend on the face. Its own record lists a doubt.", "r²SCAN+rVV10": 3.92, "HSE06-D3(BJ)": 3.98, "rev-vdW-DF2": 3.36, "RPBE": 2.52, "ωB97M-V": 3.72}, {"member": "CuCl₂(001)", "note": "[Cu's share of the crystal] + H₂O → CuCl(OH) + HCl. It doesn't depend on the face.", "r²SCAN+rVV10": 2.76, "HSE06-D3(BJ)": 2.93, "rev-vdW-DF2": 2.28, "RPBE": 1.26}, {"member": "LaCl₃(10-10)", "note": "[La's share of the crystal] + H₂O → LaCl₂(OH) + HCl. It doesn't depend on the face.", "r²SCAN+rVV10": 4.03, "HSE06-D3(BJ)": 4.22, "rev-vdW-DF2": 3.64, "RPBE": 2.0, "ωB97M-V": 4.28}, {"member": "MgCl₂(10-14)", "note": "[Mg's share of the crystal] + H₂O → MgCl(OH) + HCl. It doesn't depend on the face.", "r²SCAN+rVV10": 3.57, "HSE06-D3(BJ)": 3.69, "rev-vdW-DF2": 3.21, "RPBE": 2.38, "ωB97M-V": 3.54}, {"member": "MnCl₂(10-14)", "note": "[Mn's share of the crystal] + H₂O → MnCl(OH) + HCl. It doesn't depend on the face.", "r²SCAN+rVV10": 3.16, "HSE06-D3(BJ)": 3.34, "rev-vdW-DF2": 2.67, "RPBE": 1.69, "ωB97M-V": 3.37}, {"member": "NiCl₂(10-14)", "note": "[Ni's share of the crystal] + H₂O → NiCl(OH) + HCl. It doesn't depend on the face.", "r²SCAN+rVV10": 3.42, "HSE06-D3(BJ)": 3.41, "rev-vdW-DF2": 2.74, "RPBE": 1.63, "ωB97M-V": 3.44}, {"member": "α-PdCl₂(110)", "note": "[Pd's share of the crystal] + H₂O → PdCl(OH) + HCl. In r²SCAN+rVV10 another spin of PdCl(OH) lies within 0.3 eV, which the other methods didn't calculate and may prefer. The Pd ion's spin changes, on which methods differ much. It doesn't depend on the face.", "r²SCAN+rVV10": 3.79, "HSE06-D3(BJ)": 3.89, "rev-vdW-DF2": 3.48, "RPBE": 2.22}, {"member": "δ-ZnCl₂(100)", "note": "[Zn's share of the crystal] + H₂O → ZnCl(OH) + HCl. It doesn't depend on the face.", "r²SCAN+rVV10": 2.58, "HSE06-D3(BJ)": 2.64, "rev-vdW-DF2": 2.19, "RPBE": 1.36, "ωB97M-V": 2.56}], "agreement": {"margin": 0.03, "all methods but RPBE": {"on_each_member's_sign": {"agree": 9, "disagree": 0}, "on_each_pair's_order": {"agree": 35, "disagree": 1}}, "all methods": {"on_each_member's_sign": {"agree": 9, "disagree": 0}, "on_each_pair's_order": {"agree": 29, "disagree": 7}}, "HSE06-D3(BJ) against r²SCAN+rVV10": {"on_each_member's_sign": {"agree": 9, "disagree": 0}, "on_each_pair's_order": {"agree": 36, "disagree": 0}, "mean_difference": 0.111, "mean_absolute_difference_as_percent_of_the_mean_size": 3.4, "mean_absolute_difference_in_changes_between_members_as_percent_of_their_mean_size": 12.7}, "rev-vdW-DF2 against r²SCAN+rVV10": {"on_each_member's_sign": {"agree": 9, "disagree": 0}, "on_each_pair's_order": {"agree": 35, "disagree": 1}, "mean_difference": -0.46, "mean_absolute_difference_as_percent_of_the_mean_size": 13.6, "mean_absolute_difference_in_changes_between_members_as_percent_of_their_mean_size": 21.4}, "ωB97M-V against r²SCAN+rVV10": {"on_each_member's_sign": {"agree": 7, "disagree": 0}, "on_each_pair's_order": {"agree": 21, "disagree": 0}, "mean_difference": 0.0486, "mean_absolute_difference_as_percent_of_the_mean_size": 3.5, "mean_absolute_difference_in_changes_between_members_as_percent_of_their_mean_size": 30.6}, "RPBE against r²SCAN+rVV10": {"on_each_member's_sign": {"agree": 9, "disagree": 0}, "on_each_pair's_order": {"agree": 30, "disagree": 6}, "mean_difference": -1.53, "mean_absolute_difference_as_percent_of_the_mean_size": 45.3, "mean_absolute_difference_in_changes_between_members_as_percent_of_their_mean_size": 49.7}}}]}